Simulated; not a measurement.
{"formula": "Mn2CoAl", "space_group": "F-43m", "property": "Raman spectrum", "method": {"name": "harmonic modes at Γ, from force constants by displacements in r²SCAN", "program": "The DFT code, with our own scripts for the modes and their symmetries", "known_error": "In our tests on 8 metals, half of 23 measured Raman lines were met within 2.1%, but three were 13 to 15% off."}, "notes": ["The lines' areas aren't calculated.", "Scattering by magnons is left out.", "The k-points can move a metal's low modes far: in our tests a denser mesh raised one by half in one metal, and made a large imaginary one real in another.", "The remaining notes are on the crystal's structure and ground state.", "A real form can lie above another if it is made at high pressure or temperature. DFT can also misrank two forms, as r²SCAN puts rutile above anatase, and hcp Co above bcc.", "r²SCAN puts the magnetic metals Cr, Fe and Co too low in energy beside many of their compounds, so one that has been made can seem unstable, most of all where that element is among its competing phases.", "r²SCAN can give a metal moments that are too large, or that the real one lacks, and can choose the wrong order.", "r²SCAN's large moments on Mn made several metals' volumes over 5% too large in our tests."], "caution": "Some of these results are doubtful; see the notes after them.", "structure": {"cell": {"a": 5.837}, "sites": [["Mn", "4a", 0, 0, 0], ["Mn", "4c", 0.25, 0.25, 0.25], ["Co", "4b", 0.5, 0.5, 0.5], ["Al", "4d", 0.75, 0.75, 0.75]], "relaxed_in": "r²SCAN", "starting_structure": "a calculated one from the Materials Project"}, "values": {"lines_allowed_by_symmetry": 3, "strongest_line_cm-1": null, "strongest_line_percent_of_area": null, "strongest_line_efficiency_1e-9_per_cm_per_sr": null, "total_efficiency_1e-9_per_cm_per_sr": null, "lines": [{"frequency_cm-1": 240, "symmetry": "T2", "kinetic_energy_and_motion": "Mn 59%, Co 35%"}, {"frequency_cm-1": 255, "symmetry": "T2", "kinetic_energy_and_motion": "Mn 64%, Co 31%"}, {"frequency_cm-1": 352, "symmetry": "T2", "kinetic_energy_and_motion": "Al 74%, Mn 21%"}], "optical_modes_by_where_symmetry_allows_them": {"Raman and infrared": "3T2"}}, "ground_state": {"method": "r²SCAN", "program": "dft", "energy_above_hull_meV_per_atom": 29, "magnetic_order": "ferrimagnetic"}, "notes_on_the_results": {"notes": ["In r²SCAN the crystal has no gap, so any laser would be in resonance.", "A separate calculation of its harmonic spectrum, by frozen waves, found no imaginary mode at its own wavevectors.", "The remaining notes are on the crystal's structure and ground state.", "The crystal lies 29 meV per atom above another structure of this formula, one from our own calculations in space group Fm-3m."]}, "run_times": {"this_property": ["r²SCAN finite-difference Γ-point phonons with their ground state (4 atoms, 16×16×16 k-mesh, spin-polarised): 2.5 min on 16 vCPUs (AMD EPYC)."]}}